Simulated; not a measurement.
{"formula": "CaNi2Si2", "space_group": "I4/mmm", "property": "phonon spectrum", "method": {"name": "harmonic phonons by finite displacements in r²SCAN", "program": "The DFT code for the forces and phonopy 4.13 for the interpolation, with our own scripts for the force constants and sums", "known_error": "In our tests on crystals that r²SCAN makes metals without moments, the entropy at 298 K was typically 2% from the measured one and at worst 13% too low (13 crystals), the highest optical frequency at Γ, without any longitudinal shift, typically 4% and at worst 14% (14), and the zone's boundary wasn't tested."}, "notes": ["The force constants are from frozen waves at 10 distinct wavevectors, on a superlattice that is at least 11 Å across.", "The electrons are smeared by 0.15 eV, which weakens any anomaly that comes from the Fermi surface.", "The sums over the modes are given whether or not the crystal survives to each temperature, and leave out anharmonicity, thermal expansion and the electrons' part.", "The k-points can move a metal's low modes far: in our tests a denser mesh raised one by half in one metal, and made a large imaginary one real in another.", "An instability that the Fermi surface causes between the calculated wavevectors could be missed, as could a weak one to a uniform strain.", "The Debye temperature is that of a Debye spectrum with the same mean frequency, and can lie far from the usual one, which rests on the sound waves.", "The dispersion's lines are in the reciprocal axes of the conventional cell, and run from Γ up to the wave that doubles the primitive cell. A point with * is interpolated, which is least sure for the lowest branches, and can make a real mode imaginary.", "Wavevectors q are in the reciprocal axes of the conventional cell."], "structure": {"cell": {"a": 3.96, "c": 9.65}, "sites": [["Ca", "2a", 0, 0, 0], ["Ni", "4d", 0, 0.5, 0.25], ["Si", "4e", 0, 0, 0.369]], "relaxed_in": "r²SCAN", "starting_structure": "a calculated one from the Materials Project"}, "values": {"has_imaginary_modes": false, "highest_frequency_cm-1": 359, "optical_frequencies_at_gamma_cm-1": [150, 150, 197, 205, 205, 217, 331, 337, 358, 358, 358, 358], "frequencies_at_zone_boundary_cm-1": {"q = (1/2, 0, 1/2)": [100, 114, 123, 144, 175, 177, 191, 204, 221, 310, 325, 333, 346, 350, 355], "q = (0, 0, 1)": [114, 114, 123, 123, 160, 189, 189, 190, 195, 295, 353, 353, 353, 354, 354], "q = (1/2, 1/2, 0)": [124, 149, 173, 177, 190, 194, 200, 202, 206, 317, 327, 335, 337, 343, 345]}, "dispersion_cm-1": {"(ζ, 0, 0)": {"ζ = 0": [0, 0, 0, 150, 150, 197, 205, 205, 217, 331, 337, 358, 358, 358, 358], "ζ = 1/4*": [58, 78, 122, 140, 159, 192, 201, 203, 204, 323, 335, 341, 353, 357, 357], "ζ = 1/2": [99, 115, 125, 144, 174, 179, 191, 204, 220, 311, 326, 338, 343, 346, 355], "ζ = 3/4*": [108, 119, 119, 134, 148, 187, 194, 201, 210, 301, 343, 344, 347, 350, 356], "ζ = 1": [114, 114, 123, 123, 160, 189, 189, 190, 195, 295, 353, 353, 353, 354, 354]}, "(ζ, ζ, 0)": {"ζ = 0": [0, 0, 0, 150, 150, 197, 205, 205, 217, 331, 337, 358, 358, 358, 358], "ζ = 1/8*": [57, 61, 78, 143, 158, 194, 201, 207, 210, 327, 335, 348, 355, 357, 359], "ζ = 1/4": [106, 112, 124, 146, 171, 189, 196, 207, 210, 319, 323, 339, 349, 353, 357], "ζ = 3/8*": [127, 142, 152, 174, 179, 187, 196, 206, 210, 316, 322, 340, 344, 345, 345], "ζ = 1/2": [124, 149, 173, 177, 190, 194, 200, 202, 206, 317, 327, 335, 337, 343, 345]}, "(0, 0, ζ)": {"ζ = 0": [0, 0, 0, 150, 150, 197, 205, 205, 217, 331, 337, 358, 358, 358, 358], "ζ = 1/4*": [34, 34, 53, 149, 149, 196, 204, 204, 215, 324, 341, 358, 358, 358, 358], "ζ = 1/2": [66, 66, 101, 145, 145, 194, 199, 199, 211, 312, 346, 357, 357, 357, 357], "ζ = 3/4*": [95, 95, 136, 136, 140, 191, 192, 192, 202, 300, 351, 354, 354, 355, 355], "ζ = 1": [114, 114, 123, 123, 160, 189, 189, 190, 195, 295, 353, 353, 353, 354, 354]}}, "density_of_states": {"bin_width_cm-1": 20, "percent_of_modes": [0, 0, 1, 1, 3, 5, 7, 10, 5, 16, 10, 1, 0, 0, 0, 6, 11, 23]}, "mean_frequency_cm-1": 233, "mean_frequency_by_element_cm-1": {"Ca": 199, "Ni": 182, "Si": 301}, "debye_temperature_of_the_mean_frequency_K": 447, "widest_gap_cm-1": 72, "branch_groups": [{"branches": 9, "range_cm-1": [0, 223], "kinetic_energy_percent": {"Ni": 56, "Ca": 32, "Si": 12}}, {"branches": 6, "range_cm-1": [295, 359], "kinetic_energy_percent": {"Si": 81, "Ni": 16}}], "zero_point_energy_meV_per_atom": 43.3, "vibrational_free_energy_meV_per_atom": {"50 K": 43, "100 K": 41, "200 K": 29, "298 K": 7, "600 K": -102, "1000 K": -304}, "vibrational_entropy_J_per_K_mol_atoms": {"50 K": 1.3, "100 K": 6.4, "200 K": 17.3, "298 K": 25.7, "600 K": 42.1, "1000 K": 54.6}, "isochoric_heat_capacity_J_per_K_mol_atoms": {"50 K": 3.7, "100 K": 11.5, "200 K": 19.5, "298 K": 22.2, "600 K": 24.2, "1000 K": 24.7}, "isochoric_specific_heat_at_298_K_J_per_g_K": 0.52, "mean_on_site_force_constant_N_per_m": {"Ca": 98, "Ni": 135, "Si": 161}, "rms_displacement_along_one_axis_at_298_K_Å": {"Ca": 0.079, "Ni": 0.08, "Si": 0.078}, "rms_displacement_along_one_axis_at_0_K_Å": {"Ca": 0.047, "Ni": 0.043, "Si": 0.049}, "rms_displacement_by_axis_at_298_K_Å": {"Ca": {"c": 0.081, "perpendicular to c": 0.077}, "Ni": {"c": 0.074, "perpendicular to c": 0.082}, "Si": {"c": 0.082, "perpendicular to c": 0.075}}}, "ground_state": {"method": "r²SCAN", "program": "dft", "energy_above_hull_meV_per_atom": 0, "magnetic_order": "none"}, "notes_on_the_results": {"notes": ["The zone's boundary is listed only where a wave doubles the cell. The softest mode there has 78% of its kinetic energy on Ni and 22% on Si, and moves the atoms mostly perpendicular to c. Ni moves furthest."]}, "run_times": {"this_property": ["r²SCAN single point (5 atoms, 2,048 k-points): 17 s on 4 vCPUs (AMD EPYC).", "r²SCAN single point, 35 runs: from 20 s (5 atoms, 2,048 k-points) to 1.8 min (20 atoms, 512 k-points) on 16 vCPUs (AMD EPYC), summing to 36 min.", "phonopy, phonon spectrum and thermal properties from given force constants (5 atoms): 2 s on 4 vCPUs (AMD EPYC).", "phonopy, phonon density of states from given force constants (5 atoms): 1 s on 4 vCPUs (AMD EPYC).", "phonopy, phonon dispersion from given force constants (5 atoms): 2 s on 4 vCPUs (AMD EPYC).", "Together these used 9.6 vCPU-hours."]}}